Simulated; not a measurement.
{"formula": "SrCeInCl6", "space_group": "P-31c", "property": "band gap", "method": {"name": "HSE06, without phonons or spin–orbit coupling", "program": "dft", "known_error": "We have no test on such magnets, and in our tests on 44 magnetic insulators of 3d metals HSE06 missed the measured gap by 0.7 eV on average."}, "notes": ["The least direct gap is taken within one spin.", "HSE06 with spin–orbit coupling isn't set up here for magnets.", "Spin–orbit coupling, which is left out, splits a partly filled f shell, and may change this gap markedly.", "The remaining notes are on the crystal's structure and ground state.", "r²SCAN+U can choose the wrong magnetic order, or give one to a crystal that really has none."], "caution": "The crystal's structure or ground state is in some doubt; see the notes after the results.", "structure": {"cell": {"a": 7.497, "c": 12.889}, "sites": [["Sr", "2c", "1/3", "2/3", 0.25], ["Ce", "2d", "2/3", "1/3", 0.25], ["In", "2b", 0, 0, 0], ["Cl", "12i", 0.0125, 0.3703, 0.6316]], "relaxed_in": "r²SCAN+U (U = 1 eV on Ce)", "starting_structure": "a calculated one from the Alexandria database"}, "values": {"band_gap_eV": 4.45, "gap_type": "indirect", "valence_top_at": "Γ", "conduction_bottom_at": "M", "least_direct_gap_eV": 4.5, "least_direct_gap_at": "Γ", "band_gap_with_spin_orbit_eV": null, "sizes_of_the_largest_moments_within_atomic_spheres_μB": {"Ce": 0.98}}, "ground_state": {"method": "r²SCAN+U", "program": "dft", "energy_above_hull_meV_per_atom": 61, "band_gap_eV": 2.15, "magnetic_order": "ferromagnetic", "kind_of_order_is_decided_in_this_method": false}, "notes_on_the_results": {"notes": ["Both edges belong to the majority spin.", "The remaining notes are on the crystal's structure and ground state.", "The magnetic order is undecided, since the lowest states are too close to rank with confidence. The spins lie 7.5 Å or more apart and hardly couple, so they would be paramagnetic at all but the lowest temperatures."]}, "run_times": {"this_property": ["HSE06 single point with band energies (18 atoms, 18 k-points, bands at 2 k-points, spin-polarised): 5.9 min on 16 vCPUs (Intel Xeon)."]}}